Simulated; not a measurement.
{"material": "amorphous Lu₂Zr₂O₇ on SiGe", "family": "amorphous insulators on silicon, germanium and other cubic channels", "design": {"channel": "SiGe", "host": "Lu", "guest": "Zr", "share": 0.5, "nitrogen": 0}, "what": "one periodic stack of partly crystallised Lu₂Zr₂O₇ and SiGe(001), with two interfaces", "formula": "Lu20Zr20Ge44O86Si44", "method": "A stack is periodic, with two abrupt interfaces on SiGe(001), and has no native oxide, interlayer, hydrogen or fixed charge. The insulator has just enough extra anions to take the electrons of the faces' cut bonds. The channel is an unstrained, ordered cell of eight atoms, and not a random alloy. The insulator was melted and quenched between the faces by the learned potential PET-MAD, with every mass set to 25 u, under restraints that keep the channel whole, its back bonds free of anions, the anions apart and the film unpolarised. Then r²SCAN relaxed it for up to about eight steps at one k-point, with the channel's inner planes held, and lined up the two sides by the potentials at their atoms. The insulator's edges are medians over 6 cells of the glass alone, which PET-MAD quenched and r²SCAN relaxed. They are from PBE0 with 1/ε∞ of exact exchange, in one snapshot of PET-MAD's zero-point and 300 K vibrations. The channel's edges are HSE06's at r²SCAN's lattice, with the valence edge raised as spin–orbit coupling raises r²SCAN's. The code is our DFT code, but for the channel's lattice and spin–orbit shift and the glass's ε∞, which are VASP's.", "check_against_measurements": {"summary": "This method failed its check, against internal photoemission from one group on 12 channels and photoemission from seven groups on silicon. Between channels, a change in the insulator's conduction edge over the channel's valence edge was 0.68 eV off (root mean square), where 0.5 was allowed and predicting no change gives 0.70. A change of insulator was 0.69 eV off for electrons, against 0.64, and 0.87 for holes, against 0.92. Without silica, both were about twice as far off as predicting no change. Against internal photoemission, the conduction edges of insulators other than silica lay 0.5 eV too low on silicon, on average, and 0.5 eV too high on germanium. Barriers for holes were 0.7 eV too high on average, and Al₂O₃'s and HfO₂'s on silicon 0.9 to 2.3 eV too high. Nine of the alloy channels weren't compared, SiGe among them. The channel's gap, which the barrier for electrons subtracts, is unchecked, as are the density, the permittivity and the bonds.", "properties": {}}, "caveats": ["The potential feels no long-range field, and it sets where the ions near the interface end up, and so the interface's dipole. Melting eight pairs again in r²SCAN moved their mean barriers by up to 0.7 eV, and the standard errors leave that out.", "A stack has a gap if r²SCAN gives it over 0.3 eV at its one k-point. The others are averaged in, and the mean is unsound if they are the majority.", "By our own rule, a cell is partly crystallised if its cations' strongest Bragg peak is over half a perfect crystal's. Glassy ones have 0.15 to 0.4 of it, and some lie between.", "The hybrid's gaps of these glasses can miss those of real films by about 2 eV either way. Silica's is 9.9 eV against a measured 8.9 (Afanas'ev and Stesmans, 2000)."], "this_stack": {"electron_barrier_ev": 2.433, "hole_barrier_ev": 2.534, "r2scan_gap_at_one_k_point_ev": 0.745}, "mean_of_all_stacks": {"electron_barrier_ev": 2.185, "hole_barrier_ev": 2.782, "percent_with_a_gap": 100.0}, "partly_crystallised": true, "strongest_bragg_peak_of_the_cations": 0.665, "mean_atom_of_the_channel_faces": {"bonds_to_insulator_anions": 2.0, "bonds_to_insulator_cations": 0.0, "bonds_along_the_face": 0.0, "share_with_under_four_bonds": 0.062}, "largest_force_left_ev_angstrom": 0.218, "quench_ps": 14.1, "structure_from_learned_potential": {"lattice_angstrom": [[11.106, 0.0, 0.0], [0.0, 11.106, 0.0], [0.0, 0.0, 29.841]], "sites_fractional": [["Si", 0.0383, 0.0232, 0.4856], ["Ge", 0.2482, 0.2501, 0.4811], ["Si", 0.9813, 0.4696, 0.469], ["Ge", 0.2696, 0.7725, 0.4629], ["Si", 0.4693, 0.9878, 0.4655], ["Ge", 0.7646, 0.2621, 0.4663], ["Si", 0.5407, 0.5318, 0.4667], ["Ge", 0.7473, 0.7456, 0.4609], ["Si", 0.1279, 0.368, 0.4236], ["Ge", 0.3704, 0.1379, 0.4213], ["Si", 0.1134, 0.8866, 0.4219], ["Ge", 0.3912, 0.6281, 0.4185], ["Si", 0.6266, 0.3808, 0.4197], ["Ge", 0.8914, 0.1169, 0.4222], ["Si", 0.6147, 0.8819, 0.4189], ["Ge", 0.8887, 0.6179, 0.419], ["Si", 0.0052, 0.2495, 0.3738], ["Ge", 0.2458, 0.0043, 0.3741], ["Si", 0.006, 0.7521, 0.3736], ["Ge", 0.2479, 0.5011, 0.3757], ["Si", 0.5037, 0.2519, 0.3742], ["Ge", 0.7492, 0.0051, 0.3743], ["Si", 0.5061, 0.7531, 0.3708], ["Ge", 0.7498, 0.5029, 0.3721], ["Si", 0.1223, 0.125, 0.3257], ["Ge", 0.3778, 0.375, 0.3257], ["Si", 0.1223, 0.625, 0.3257], ["Ge", 0.3778, 0.875, 0.3257], ["Si", 0.6223, 0.125, 0.3257], ["Ge", 0.8778, 0.375, 0.3257], ["Si", 0.6223, 0.625, 0.3257], ["Ge", 0.8778, 0.875, 0.3257], ["Si", 0.0027, 0.0, 0.2791], ["Ge", 0.2472, 0.25, 0.2791], ["Si", 0.0027, 0.5, 0.2791], ["Ge", 0.2472, 0.75, 0.2791], ["Si", 0.5027, 0.0, 0.2791], ["Ge", 0.7472, 0.25, 0.2791], ["Si", 0.5027, 0.5, 0.2791], ["Ge", 0.7472, 0.75, 0.2791], ["Si", 0.1223, 0.375, 0.2326], ["Ge", 0.3778, 0.125, 0.2326], ["Si", 0.1223, 0.875, 0.2326], ["Ge", 0.3778, 0.625, 0.2326], ["Si", 0.6223, 0.375, 0.2326], ["Ge", 0.8778, 0.125, 0.2326], ["Si", 0.6223, 0.875, 0.2326], ["Ge", 0.8778, 0.625, 0.2326], ["Si", 0.0027, 0.25, 0.1861], ["Ge", 0.2472, 0.0, 0.1861], ["Si", 0.0027, 0.75, 0.1861], ["Ge", 0.2472, 0.5, 0.1861], ["Si", 0.5027, 0.25, 0.1861], ["Ge", 0.7472, 0.0, 0.1861], ["Si", 0.5027, 0.75, 0.1861], ["Ge", 0.7472, 0.5, 0.1861], ["Si", 0.1223, 0.125, 0.1396], ["Ge", 0.3778, 0.375, 0.1396], ["Si", 0.1223, 0.625, 0.1396], ["Ge", 0.3778, 0.875, 0.1396], ["Si", 0.6223, 0.125, 0.1396], ["Ge", 0.8778, 0.375, 0.1396], ["Si", 0.6223, 0.625, 0.1396], ["Ge", 0.8778, 0.875, 0.1396], ["Si", 0.0038, 0.9983, 0.0943], ["Ge", 0.2521, 0.2467, 0.0935], ["Si", 0.004, 0.5, 0.0918], ["Ge", 0.2483, 0.7476, 0.0921], ["Si", 0.5054, 0.0002, 0.0911], ["Ge", 0.7476, 0.2481, 0.0908], ["Si", 0.5049, 0.4978, 0.094], ["Ge", 0.7496, 0.7479, 0.0936], ["Si", 0.1278, 0.3715, 0.0478], ["Ge", 0.3849, 0.1298, 0.0444], ["Si", 0.1188, 0.8724, 0.0474], ["Ge", 0.3869, 0.6255, 0.0479], ["Si", 0.6178, 0.3746, 0.0453], ["Ge", 0.8854, 0.1218, 0.0466], ["Si", 0.6277, 0.8711, 0.0462], ["Ge", 0.8802, 0.6277, 0.0457], ["Si", 0.0217, 0.2357, 0.0025], ["Ge", 0.23, 0.0174, 0.0036], ["Si", 0.993, 0.7602, 0.9986], ["Ge", 0.2756, 0.4802, 0.0024], ["Si", 0.4923, 0.2652, 0.9949], ["Ge", 0.7795, 0.9722, 0.9999], ["Si", 0.5154, 0.7394, 0.0007], ["Ge", 0.725, 0.5243, 0.0013], ["O", 0.0155, 0.2402, 0.8653], ["Zr", 0.0625, 0.5842, 0.7423], ["O", 0.2574, 0.9774, 0.9481], ["O", 0.5056, 0.4592, 0.883], ["O", 0.5326, 0.979, 0.7914], ["Zr", 0.8914, 0.1296, 0.8301], ["O", 0.984, 0.0061, 0.7868], ["Lu", 0.8822, 0.3754, 0.9038], ["O", 0.426, 0.9567, 0.6025], ["O", 0.882, 0.37, 0.4877], ["Lu", 0.8355, 0.3206, 0.735], ["O", 0.5134, 0.9712, 0.8827], ["O", 0.4699, 0.7303, 0.8756], ["O", 0.7459, 0.0084, 0.9445], ["Lu", 0.6028, 0.3475, 0.8195], ["Lu", 0.1316, 0.1228, 0.7493], ["Zr", 0.0971, 0.3681, 0.8193], ["O", 0.0107, 0.1959, 0.6857], ["O", 0.2937, 0.7241, 0.6086], ["Lu", 0.8987, 0.8606, 0.7451], ["O", 0.4994, 0.2255, 0.7685], ["O", 0.9115, 0.0538, 0.605], ["O", 0.6986, 0.422, 0.6763], ["Zr", 0.0687, 0.0606, 0.6434], ["O", 0.8898, 0.382, 0.601], ["O", 0.4676, 0.4871, 0.5091], ["Lu", 0.2579, 0.8265, 0.7363], ["Zr", 0.0226, 0.3661, 0.648], ["Lu", 0.394, 0.0949, 0.8203], ["O", 0.9377, 0.6914, 0.7055], ["Zr", 0.9321, 0.9095, 0.5626], ["O", 0.7484, 0.19, 0.7891], ["O", 0.6967, 0.1778, 0.6113], ["O", 0.5182, 0.7468, 0.5626], ["Lu", 0.2959, 0.53, 0.6527], ["O", 0.2033, 0.3584, 0.6536], ["O", 0.0872, 0.8838, 0.6059], ["O", 0.6579, 0.7474, 0.644], ["O", 0.0869, 0.7671, 0.7752], ["O", 0.6434, 0.631, 0.4826], ["O", 0.7249, 0.5764, 0.5834], ["O", 0.299, 0.4513, 0.5852], ["O", 0.9858, 0.2601, 0.7815], ["O", 0.235, 0.0822, 0.6145], ["O", 0.9184, 0.0563, 0.5171], ["O", 0.0015, 0.7542, 0.8682], ["Zr", 0.7875, 0.5829, 0.805], ["Zr", 0.3424, 0.4145, 0.9033], ["Lu", 0.6384, 0.5963, 0.9002], ["O", 0.4368, 0.8106, 0.9649], ["O", 0.2649, 0.0019, 0.8652], ["O", 0.5355, 0.0454, 0.5072], ["Zr", 0.4179, 0.6087, 0.8231], ["O", 0.2318, 0.9736, 0.7832], ["Lu", 0.9201, 0.5529, 0.5713], ["O", 0.5239, 0.2033, 0.8583], ["O", 0.7899, 0.7632, 0.7922], ["O", 0.3612, 0.8996, 0.4853], ["O", 0.7109, 0.9368, 0.5888], ["O", 0.737, 0.1875, 0.6996], ["O", 0.4326, 0.2123, 0.6135], ["O", 0.2636, 0.5282, 0.8582], ["Lu", 0.8551, 0.2153, 0.567], ["Zr", 0.6379, 0.1108, 0.8978], ["O", 0.2319, 0.24, 0.7989], ["O", 0.804, 0.797, 0.5154], ["Zr", 0.1199, 0.8877, 0.8318], ["O", 0.0757, 0.2361, 0.5965], ["O", 0.0138, 0.9996, 0.8743], ["O", 0.2549, 0.7182, 0.519], ["O", 0.7374, 0.9541, 0.7256], ["Lu", 0.6291, 0.8371, 0.8329], ["O", 0.7747, 0.225, 0.8796], ["Zr", 0.6286, 0.0852, 0.7489], ["O", 0.1787, 0.6712, 0.6926], ["Zr", 0.3721, 0.8712, 0.9035], ["O", 0.2303, 0.7732, 0.8733], ["O", 0.3905, 0.3672, 0.977], ["O", 0.9444, 0.9189, 0.6746], ["Zr", 0.3531, 0.339, 0.748], ["O", 0.1756, 0.9888, 0.6935], ["O", 0.2669, 0.2632, 0.8917], ["Lu", 0.8668, 0.8773, 0.8996], ["O", 0.7248, 0.4443, 0.7704], ["O", 0.3615, 0.7121, 0.777], ["O", 0.6064, 0.6315, 0.8208], ["O", 0.9003, 0.744, 0.5953], ["O", 0.6088, 0.6375, 0.9793], ["O", 0.2434, 0.5275, 0.9467], ["Zr", 0.3589, 0.0526, 0.667], ["O", 0.7615, 0.9951, 0.8539], ["Lu", 0.1511, 0.1189, 0.9045], ["Zr", 0.261, 0.2759, 0.5956], ["O", 0.3022, 0.1785, 0.7143], ["O", 0.1906, 0.4551, 0.7615], ["O", 0.9737, 0.444, 0.7066], ["O", 0.0227, 0.5426, 0.5125], ["O", 0.9564, 0.3036, 0.9631], ["O", 0.4776, 0.5825, 0.6321], ["O", 0.4443, 0.4421, 0.7951], ["O", 0.7611, 0.484, 0.8604], ["Lu", 0.7678, 0.022, 0.6572], ["O", 0.7627, 0.487, 0.9465], ["O", 0.1381, 0.1263, 0.4882], ["O", 0.537, 0.0874, 0.6854], ["O", 0.4176, 0.4094, 0.6928], ["O", 0.058, 0.6907, 0.9584], ["O", 0.0389, 0.4758, 0.8785], ["Zr", 0.0292, 0.7399, 0.6498], ["O", 0.713, 0.2252, 0.52], ["O", 0.9697, 0.5207, 0.7956], ["O", 0.0829, 0.9132, 0.5212], ["O", 0.8952, 0.8592, 0.9781], ["O", 0.7279, 0.7585, 0.8888], ["O", 0.0461, 0.5618, 0.6258], ["Lu", 0.5843, 0.2692, 0.6615], ["Zr", 0.6898, 0.7607, 0.5708], ["Lu", 0.4633, 0.7898, 0.635], ["O", 0.3937, 0.8839, 0.6905], ["Lu", 0.3805, 0.6039, 0.5543], ["O", 0.1201, 0.136, 0.9823], ["Zr", 0.1173, 0.634, 0.8954], ["Lu", 0.2544, 0.8776, 0.5656], ["O", 0.5616, 0.1961, 0.9558], ["Zr", 0.6514, 0.5656, 0.6437], ["Lu", 0.5623, 0.0788, 0.5739]]}, "structure_after_r2scan": {"lattice_angstrom": [[11.106, 0.0, 0.0], [0.0, 11.106, 0.0], [0.0, 0.0, 29.841]], "sites_fractional": [["Si", 0.0619, 0.9883, 0.4766], ["Ge", 0.2255, 0.2391, 0.4791], ["Si", 0.9824, 0.4952, 0.4652], ["Ge", 0.2823, 0.7616, 0.4633], ["Si", 0.4727, 0.9878, 0.4673], ["Ge", 0.7755, 0.2843, 0.4673], ["Si", 0.5374, 0.5244, 0.4631], ["Ge", 0.7365, 0.7482, 0.4609], ["Si", 0.1265, 0.378, 0.4244], ["Ge", 0.3718, 0.1383, 0.4243], ["Si", 0.1328, 0.8708, 0.4173], ["Ge", 0.393, 0.6229, 0.4161], ["Si", 0.6287, 0.3777, 0.4171], ["Ge", 0.8756, 0.1432, 0.4172], ["Si", 0.6132, 0.8845, 0.4199], ["Ge", 0.8813, 0.631, 0.4171], ["Si", 0.0128, 0.2569, 0.3732], ["Ge", 0.254, 0.0068, 0.3733], ["Si", 0.006, 0.7525, 0.3716], ["Ge", 0.2474, 0.5006, 0.3741], ["Si", 0.5018, 0.2483, 0.3739], ["Ge", 0.7481, 0.0027, 0.3744], ["Si", 0.5071, 0.7546, 0.3705], ["Ge", 0.7508, 0.5042, 0.3712], ["Si", 0.1223, 0.125, 0.3257], ["Ge", 0.3778, 0.375, 0.3257], ["Si", 0.1223, 0.625, 0.3257], ["Ge", 0.3778, 0.875, 0.3257], ["Si", 0.6223, 0.125, 0.3257], ["Ge", 0.8778, 0.375, 0.3257], ["Si", 0.6223, 0.625, 0.3257], ["Ge", 0.8778, 0.875, 0.3257], ["Si", 0.0027, 0.0, 0.2791], ["Ge", 0.2472, 0.25, 0.2791], ["Si", 0.0027, 0.5, 0.2791], ["Ge", 0.2472, 0.75, 0.2791], ["Si", 0.5027, 0.0, 0.2791], ["Ge", 0.7472, 0.25, 0.2791], ["Si", 0.5027, 0.5, 0.2791], ["Ge", 0.7472, 0.75, 0.2791], ["Si", 0.1223, 0.375, 0.2326], ["Ge", 0.3778, 0.125, 0.2326], ["Si", 0.1223, 0.875, 0.2326], ["Ge", 0.3778, 0.625, 0.2326], ["Si", 0.6223, 0.375, 0.2326], ["Ge", 0.8778, 0.125, 0.2326], ["Si", 0.6223, 0.875, 0.2326], ["Ge", 0.8778, 0.625, 0.2326], ["Si", 0.0027, 0.25, 0.1861], ["Ge", 0.2472, 0.0, 0.1861], ["Si", 0.0027, 0.75, 0.1861], ["Ge", 0.2472, 0.5, 0.1861], ["Si", 0.5027, 0.25, 0.1861], ["Ge", 0.7472, 0.0, 0.1861], ["Si", 0.5027, 0.75, 0.1861], ["Ge", 0.7472, 0.5, 0.1861], ["Si", 0.1223, 0.125, 0.1396], ["Ge", 0.3778, 0.375, 0.1396], ["Si", 0.1223, 0.625, 0.1396], ["Ge", 0.3778, 0.875, 0.1396], ["Si", 0.6223, 0.125, 0.1396], ["Ge", 0.8778, 0.375, 0.1396], ["Si", 0.6223, 0.625, 0.1396], ["Ge", 0.8778, 0.875, 0.1396], ["Si", 0.0003, 0.9992, 0.094], ["Ge", 0.2508, 0.2462, 0.0935], ["Si", 0.0019, 0.4997, 0.092], ["Ge", 0.2462, 0.7479, 0.0926], ["Si", 0.5035, 0.9999, 0.0914], ["Ge", 0.7455, 0.2486, 0.0912], ["Si", 0.5012, 0.4988, 0.0939], ["Ge", 0.7485, 0.7473, 0.0937], ["Si", 0.1214, 0.3673, 0.0477], ["Ge", 0.3788, 0.1242, 0.0438], ["Si", 0.1128, 0.8685, 0.0476], ["Ge", 0.3781, 0.6217, 0.0469], ["Si", 0.6116, 0.3716, 0.0455], ["Ge", 0.8774, 0.1196, 0.0455], ["Si", 0.6208, 0.8663, 0.0463], ["Ge", 0.8749, 0.6231, 0.045], ["Si", 0.0164, 0.2307, 0.002], ["Ge", 0.2225, 0.0108, 0.0038], ["Si", 0.9857, 0.7568, 0.9986], ["Ge", 0.2666, 0.4736, 0.0022], ["Si", 0.4839, 0.2618, 0.9958], ["Ge", 0.7707, 0.9657, 0.0005], ["Si", 0.5076, 0.7343, 0.0004], ["Ge", 0.7175, 0.5193, 0.0015], ["O", 0.9943, 0.2258, 0.8627], ["Zr", 0.0393, 0.5719, 0.7418], ["O", 0.2414, 0.9658, 0.9481], ["O", 0.4828, 0.4511, 0.8828], ["O", 0.5078, 0.967, 0.7941], ["Zr", 0.8655, 0.1142, 0.8292], ["O", 0.9575, 0.9856, 0.7867], ["Lu", 0.8639, 0.3608, 0.9033], ["O", 0.3866, 0.9431, 0.6051], ["O", 0.8781, 0.4034, 0.4876], ["Lu", 0.8028, 0.3111, 0.7327], ["O", 0.4851, 0.9683, 0.8841], ["O", 0.4538, 0.7232, 0.8745], ["O", 0.7284, 0.9936, 0.9449], ["Lu", 0.5779, 0.3428, 0.8207], ["Lu", 0.1123, 0.099, 0.7538], ["Zr", 0.0663, 0.3541, 0.8162], ["O", 0.94, 0.1791, 0.6653], ["O", 0.3044, 0.695, 0.6126], ["Lu", 0.871, 0.8443, 0.7438], ["O", 0.4679, 0.2111, 0.7714], ["O", 0.8945, 0.0238, 0.5883], ["O", 0.6749, 0.401, 0.6785], ["Zr", 0.0323, 0.0301, 0.6428], ["O", 0.8365, 0.3932, 0.6051], ["O", 0.4697, 0.472, 0.5055], ["Lu", 0.2337, 0.8066, 0.7352], ["Zr", 0.9911, 0.3669, 0.645], ["Lu", 0.3771, 0.0868, 0.8272], ["O", 0.9157, 0.6778, 0.7042], ["Zr", 0.9412, 0.8848, 0.5504], ["O", 0.7228, 0.1769, 0.79], ["O", 0.6684, 0.167, 0.6125], ["O", 0.5111, 0.7382, 0.5646], ["Lu", 0.2892, 0.5133, 0.6509], ["O", 0.1713, 0.352, 0.6516], ["O", 0.0776, 0.8577, 0.605], ["O", 0.6552, 0.6971, 0.6446], ["O", 0.0629, 0.748, 0.774], ["O", 0.6373, 0.6258, 0.4765], ["O", 0.7114, 0.5739, 0.5692], ["O", 0.2818, 0.4377, 0.5832], ["O", 0.9627, 0.2393, 0.7773], ["O", 0.1906, 0.0891, 0.6177], ["O", 0.9199, 0.9738, 0.4883], ["O", 0.9832, 0.7388, 0.8679], ["Zr", 0.763, 0.5691, 0.8056], ["Zr", 0.3239, 0.3959, 0.9034], ["Lu", 0.6194, 0.5834, 0.9012], ["O", 0.4276, 0.8009, 0.9637], ["O", 0.2375, 0.9848, 0.8649], ["O", 0.5323, 0.0392, 0.5119], ["Zr", 0.3932, 0.597, 0.8242], ["O", 0.2074, 0.9512, 0.7831], ["Lu", 0.9006, 0.541, 0.5623], ["O", 0.5103, 0.1966, 0.8607], ["O", 0.763, 0.7483, 0.7899], ["O", 0.3671, 0.8921, 0.4827], ["O", 0.6377, 0.917, 0.6107], ["O", 0.6945, 0.1776, 0.7022], ["O", 0.3994, 0.196, 0.615], ["O", 0.2429, 0.5115, 0.8592], ["Lu", 0.8319, 0.2137, 0.5767], ["Zr", 0.6207, 0.099, 0.8993], ["O", 0.2062, 0.2258, 0.8002], ["O", 0.7804, 0.7981, 0.5171], ["Zr", 0.0966, 0.8694, 0.8326], ["O", 0.0394, 0.2706, 0.5832], ["O", 0.991, 0.9851, 0.8742], ["O", 0.2672, 0.7021, 0.5183], ["O", 0.7109, 0.9457, 0.7256], ["Lu", 0.6079, 0.8223, 0.8322], ["O", 0.7606, 0.2067, 0.8812], ["Zr", 0.597, 0.0749, 0.7506], ["O", 0.1538, 0.6525, 0.6899], ["Zr", 0.3515, 0.8585, 0.9036], ["O", 0.2133, 0.7546, 0.8717], ["O", 0.3804, 0.3607, 0.9768], ["O", 0.911, 0.9035, 0.6707], ["Zr", 0.3228, 0.3239, 0.7506], ["O", 0.1403, 0.9732, 0.6941], ["O", 0.2593, 0.2382, 0.8917], ["Lu", 0.8474, 0.8641, 0.9003], ["O", 0.6997, 0.4319, 0.771], ["O", 0.3381, 0.6939, 0.7757], ["O", 0.5826, 0.615, 0.8203], ["O", 0.886, 0.735, 0.5893], ["O", 0.6013, 0.6321, 0.9789], ["O", 0.2254, 0.5123, 0.9464], ["Zr", 0.3232, 0.0426, 0.6676], ["O", 0.7384, 0.9794, 0.8543], ["Lu", 0.1284, 0.1057, 0.9048], ["Zr", 0.2233, 0.2697, 0.5936], ["O", 0.2649, 0.168, 0.7145], ["O", 0.1643, 0.4407, 0.7618], ["O", 0.9499, 0.4295, 0.7057], ["O", 0.0211, 0.5741, 0.5079], ["O", 0.9556, 0.2909, 0.9598], ["O", 0.4806, 0.5289, 0.6235], ["O", 0.4169, 0.4308, 0.7956], ["O", 0.7353, 0.4651, 0.8604], ["Lu", 0.7439, 0.0215, 0.6601], ["O", 0.7516, 0.4781, 0.9466], ["O", 0.1018, 0.1254, 0.47], ["O", 0.4961, 0.0798, 0.6886], ["O", 0.3919, 0.3878, 0.6941], ["O", 0.048, 0.687, 0.9578], ["O", 0.0164, 0.4632, 0.8766], ["Zr", 0.0032, 0.7195, 0.6478], ["O", 0.7356, 0.2245, 0.5182], ["O", 0.9426, 0.503, 0.7937], ["O", 0.1137, 0.9226, 0.5229], ["O", 0.8859, 0.854, 0.9779], ["O", 0.7137, 0.7406, 0.886], ["O", 0.015, 0.5506, 0.6211], ["Lu", 0.5406, 0.2625, 0.6654], ["Zr", 0.6816, 0.7573, 0.5759], ["Lu", 0.4686, 0.7846, 0.6382], ["O", 0.3662, 0.8715, 0.6898], ["Lu", 0.3905, 0.5794, 0.5557], ["O", 0.1142, 0.1295, 0.9826], ["Zr", 0.1, 0.6176, 0.8954], ["Lu", 0.2515, 0.8437, 0.5697], ["O", 0.5526, 0.1929, 0.9563], ["Zr", 0.6561, 0.5221, 0.6318], ["Lu", 0.5258, 0.0648, 0.5808]]}, "definitions": "The barrier for holes is the channel's valence edge less the insulator's, and that for electrons is the insulator's conduction edge less the channel's. By our own rule, the glass's valence edge passes over one filled level for every 20 anions, which in oxides usually puts it 0.2 to 0.7 eV under the highest, and with nitrogen can put it further. Its conduction edge passes over up to as many empty levels that are spread over fewer than ten atoms.", "run_times": ["r²SCAN and HSE06 on the channel's crystal in our DFT code (8 atoms): 40 s on 16 vCPUs (AMD EPYC).", "melt, quench and vibrations of the glass with PET-MAD, 6 runs (99 atoms): 1,345 to 3,132 s each on 4 vCPUs (AMD EPYC, Intel Xeon).", "r²SCAN relaxation of the glass in our DFT code, 6 runs (99 atoms): 239 to 642 s each on 16 vCPUs (AMD EPYC, Intel Xeon).", "levels of the glass in our DFT code, once with HSE06 and twice with dielectric-dependent PBE0, 6 runs (99 atoms): 578 to 1,385 s each on 16 vCPUs (AMD EPYC, Intel Xeon).", "melt and quench of the insulator on the channel with PET-MAD, 10 runs (214 atoms): 534 to 3,500 s each on 16 vCPUs (AMD EPYC, Intel Xeon).", "r²SCAN relaxation of the stack in our DFT code, 10 runs (214 atoms): 183 to 597 s each on 16 vCPUs (AMD EPYC, Intel Xeon)."]}